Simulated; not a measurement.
{"formula": "Eu4AsSe3", "space_group": "I4/mmm", "property": "electric field gradients and quadrupole couplings", "method": {"name": "r²SCAN+rVV10", "program": "dft", "known_error": "In our tests on 74 crystals, none a known magnet or with a U, 83 quadrupole couplings lay typically 10% from the measured ones, but small ones can be far off, and in four salts with nearly degenerate d orbitals Fe's Mössbauer splittings were mostly 1.6 to 3 times too large."}, "notes": ["The gradients are for atoms at rest. Vzz is the tensor's principal value of largest size. A coupling is the size of eQVzz/h, for the isotope's tabulated quadrupole moment Q (Stone, IAEA, INDC(NDS)-0833, 2021). A site's number counts its element's sites in the structure's order.", "Spin–orbit coupling is left out, which can move the gradients at and beside Eu. In our tests it moved some heavy elements' by next to nothing, and Bi's in Bi₂Se₃ by over half.", "We haven't compared a gradient at Eu with measurement, so the known error doesn't cover it.", "The gradients are those of the magnetic state, whose order, uneven filling of the orbitals or slight distortion can give a site a gradient or an asymmetry that the structure's symmetry forbids. Where it makes a site's atoms differ, the largest is given. An NQR line leaves out the hyperfine field of that order, which would split it.", "The remaining notes are on the crystal's structure and ground state.", "r²SCAN can make the volume of a compound of divalent Eu 5% too small."], "caution": "The crystal's structure or ground state is in some doubt; see the notes after the results.", "values": {"sites": {"Eu1": {"Vzz_1e21_V_per_m2": -7.15, "asymmetry": 0.16, "isotope": "151Eu", "quadrupole_coupling_size_MHz": 156, "highest_NQR_line_MHz": 46.6}, "Eu2": {"Vzz_1e21_V_per_m2": -3.2, "asymmetry": 0.0, "isotope": "151Eu", "quadrupole_coupling_size_MHz": 69.8, "highest_NQR_line_MHz": 20.9}, "As": {"Vzz_1e21_V_per_m2": -1.03, "asymmetry": 0.0, "Vzz_axis": "along c (towards a neighbouring Eu)", "isotope": "75As", "quadrupole_coupling_size_MHz": 7.77, "highest_NQR_line_MHz": 3.89}, "Se1": {"Vzz_1e21_V_per_m2": 2.02, "asymmetry": 0.0}, "Se2": {"Vzz_1e21_V_per_m2": -0.55, "asymmetry": 0.0}}}, "structure": {"cell": {"a": 6.061, "c": 12.13}, "sites": [["Eu", "4c", 0, 0.5, 0], ["Eu", "4e", 0, 0, 0.2464], ["As", "2a", 0, 0, 0], ["Se", "2b", 0, 0, 0.5], ["Se", "4d", 0, 0.5, 0.25]], "relaxed_in": "r²SCAN+rVV10", "starting_structure": "a calculated one from the Alexandria database"}, "ground_state": {"method": "r²SCAN+rVV10", "program": "dft", "energy_above_hull_meV_per_atom": 0, "magnetic_order": "ferromagnetic"}, "notes_on_the_results": {"notes": ["By Löwdin's projections, As's p orbital along the axis of Vzz holds 1.32 electrons, and the two across it 1.31 each on average. These counts move charge from anions to cations, so they compare only between sites with like neighbours, and to about 0.03 electron. In our tests an imbalance of under 0.2 electron followed the gradient poorly.", "At Eu1, Eu2, Se1 and Se2, a coarser mesh of k-points may change the gradient by up to a quarter, or by 0.04 × 10²¹ V/m² where it is small.", "The remaining notes are on the crystal's structure and ground state.", "r²SCAN puts europium's filled 4f states too high, which often closes a gap, and then makes its magnetic order unreliable. In that functional the crystal's electrons nearly fill whole bands, so the real one may well be a semiconductor.", "r²SCAN+rVV10 can choose the wrong magnetic order in a metal."]}, "run_times": {"this_property": ["r²SCAN+rVV10 single point with electric field gradients, 2 runs (8 atoms, spin-polarised): 71 s (2,025 k-points) and 76 s (864 k-points) on 16 vCPUs.", "r²SCAN+rVV10 single point (8 atoms, 432 k-points, spin-polarised): 36 s on 16 vCPUs (AMD EPYC).", "Together these used 49 vCPU-minutes."]}}